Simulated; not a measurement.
{"formula": "Sc4In3Sn", "space_group": "Pmma", "property": "orbital make-up of the electronic states", "method": {"name": "r²SCAN, with Löwdin's projections of the states", "program": "our DFT code", "known_error": "In our tests on 61 crystals, our DFT code and VASP agreed within 0.05 eV on a centre and 1 point on a share nine times in ten, but another choice of orbitals often changes a share by 10 to 60% of itself, and typically moves a centre by 0.1 eV, or by 0.3 for an early metal's d and 0.7 for a metal's p."}, "notes": ["Our DFT code projects the states on free atoms' orbitals, made orthogonal by Löwdin's method, and our own script averages over energy, so counts and shares are approximate.", "A shell's centre is the mean energy of the middle 80% of its filled states, over all its element's atoms, and its marks are the means around their 10% and 90% points. Its count includes its share of the bonds, so a formally empty shell has one too.", "Energies are from the Fermi level, and states are counted down to −17 eV. A shell may have gaps between its marks, so its centre is a mean and needn't be a level. Weight in a distant band can pull a mark far out, and the centre too.", "Densities of states are of both spins, and are converged to about 5%, except beside narrow peaks and in dips. Those at the Fermi level are averaged over about 0.1 eV, so beside a steep edge they take in its tail.", "The rest of the states lies in shells that aren't named, such as most elements' outer s, or in no orbital, as between the atoms. Most metals' empty p shells aren't projected on, so their neighbours' counts and shares take in part of that weight.", "The d shell of Sc is wide enough to take in part of the neighbours' states, so its weight in the filled states and at the Fermi level can be too high.", "These states are calculated without spin–orbit coupling, which would split In 5p and Sn 5p.", "The remaining notes are on the crystal's structure and ground state.", "r²SCAN can give a metal moments that are too large, or that the real one lacks, and can choose the wrong order."], "caution": "The crystal's structure or ground state is in some doubt; see the notes after the results.", "structure": {"cell": {"a": 10.299, "b": 6.459, "c": 5.378}, "sites": [["Sc", "4g", 0, 0.2502, 0], ["Sc", "4k", 0.25, 0.2505, 0.3507], ["In", "2c", 0, 0, 0.5], ["In", "2e", 0.25, 0, 0.8543], ["In", "2f", 0.25, 0.5, 0.8604], ["Sn", "2d", 0, 0.5, 0.5]], "relaxed_in": "r²SCAN", "starting_structure": "a calculated one from the Alexandria database"}, "values": {"filled_shells": {"Sc 3d": {"electrons_per_atom": 1.9, "centre_eV": -1.5, "lower_mark_eV": -4.8, "upper_mark_eV": -0.2}, "In 5s": {"electrons_per_atom": 1.2, "centre_eV": -6.0, "lower_mark_eV": -8.3, "upper_mark_eV": -2.8}, "In 5p": {"electrons_per_atom": 2.4, "centre_eV": -2.72, "lower_mark_eV": -6.7, "upper_mark_eV": -0.8}, "Sn 5s": {"electrons_per_atom": 1.4, "centre_eV": -7.86, "lower_mark_eV": -9.3, "upper_mark_eV": -3.8}, "Sn 5p": {"electrons_per_atom": 3.0, "centre_eV": -3.02, "lower_mark_eV": -6.0, "upper_mark_eV": -1.3}}, "states_at_the_fermi_level_per_eV_per_atom": 0.63, "mean_states_per_eV_per_atom_in_ranges_from_the_fermi_level": {"−1.5 to 0 eV": 0.6, "−0.3 to 0 eV": 0.65, "0 to 0.3 eV": 0.51, "0 to 1.5 eV": 0.8}, "shares_at_the_fermi_level_percent": {"Sc 3d": 73, "In 5p": 14, "Sn 5p": 4, "In 5s": 2, "Sn 5s": 1, "the rest": 6}, "states_at_the_fermi_level_per_eV_per_atom_of_its_element": {"Sc 3d": 0.92, "In 5s": 0.037, "In 5p": 0.24, "Sn 5s": 0.04, "Sn 5p": 0.18}}, "ground_state": {"method": "r²SCAN", "program": "our DFT code", "energy_above_hull_meV_per_atom": 62, "magnetic_order": "ferromagnetic", "kind_of_order_is_decided_in_this_method": false}, "notes_on_the_results": {"notes": ["Within 1.5 eV of the Fermi level the density of states, per eV and atom and averaged over about 0.1 eV, is highest (1.11) at +1.20 eV. Within 1.5 eV of the Fermi level it is lowest (0.47) at −0.40 eV.", "The remaining notes are on the crystal's structure and ground state.", "The magnetic order is undecided, since the lowest states are too close to rank with confidence."]}, "run_times": {"this_property": ["Our DFT code, r²SCAN single point with density of states (16 atoms, 168 k-points, 840-point k-mesh for the density of states, spin-polarised): 4.5 min on 16 vCPUs (Intel Xeon)."]}}